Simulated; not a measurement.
{"property": "XPS core-level shifts at a defect", "host": "monoclinic HfO₂", "formula": "HfO2", "space_group": "P2_1/c", "defect": "Zr on a site of Hf next to an interstitial N", "symbol": "Zr_Hf–N_i(-1)", "charge": -1, "series": ["Core-level shifts of Zr in monoclinic HfO₂", "Core-level shifts of N in monoclinic HfO₂", "Core-level shifts of the host's atoms around a guest on a site of Hf next to an interstitial N in monoclinic HfO₂"], "method": "Every value is calculated by DFT, and not measured, in the plane-wave PAW program VASP 6.6.1. The cell has 144 sites, on a lattice from r²SCAN in our DFT code, with one mean-value k-point, a cutoff of 410 eV and the PAW files Hf_sv_GW, N, O and Zr_sv. The start is the lowest state of this charge in an earlier search of many sites, shapes and spins, in r²SCAN and HSE06. Its relaxation is in the meta-GGA r²SCAN, as a closed shell. That state's bonds, charges and core levels are used to choose at most three atoms, within 5.5 Å of the defect. On that structure, r²SCAN, the screened hybrid HSE06 and the GGA PBEsol give each one's binding energy as the difference of two total energies (ΔSCF), without and with a whole core hole. Its electron leaves the cell, the valence electrons relax, and the atoms and the other core electrons are held. The hole has no spin, and there is no spin–orbit coupling. Such an energy holds a constant of the PAW file, so only its shift is given, from a reference in the same supercell. Our own code aligns each cell with the perfect one by its far atoms' core levels, and takes out the potential of a charged defect's images, as Kumagai and Oba's point charges (Phys. Rev. B 89, 195205) in the crystal's calculated static permittivity. Bader charges are from critic2, with the smooth valence density summed in the whole density's basins, so they can differ from all-electron ones. The warm-ups start from neutral atoms' density, which in a charged cell draws a harmless warning from VASP's mixer (BRMIX).", "definitions": "A positive shift is to a higher binding energy. It's that between two peaks of one sample, with one Fermi level, in the limit of few defects. A defect that moves the Fermi level also moves all the peaks together, which isn't counted. A charged defect's own potential is counted, with no screening by free carriers or by a nearby defect of the other sign. The initial-state part is from the Kohn–Sham core level in the ground state, and the screening part is the rest, which is negative where the electrons screen the hole better than at the reference. The final state is the one that an SCF with a closed shell reached, and there are no satellites, widths or intensities. Few atoms lie beside a dilute defect, so a shift doesn't show that its peak could be seen. A small v is a vacancy.", "lab_check": "This method missed its lab check, whose mark was a mean miss of 25%. On 36 shifts of a host's atom with one or two known bonds changed, r²SCAN's mean miss was 0.63 eV, or 56% of the measured shifts' mean size (59% in HSE06 and 52% in PBEsol). Of the 34 that were measured at 0.3 eV or more, it gave 33 the right sign and 1 almost no shift, but it gave the smaller shift of Si–H in silicon the wrong sign. All are lines of O, C, Si, Ge or As, so no metal's line was checked, and none was measured at a lone defect in a bulk crystal. They are of the same bond at a surface, at an interface or in a film, where its strain, screening and charge differ. Our shift was too large in 13 of the 14 where our defect was charged (mostly O–H), and too small in 15 of the 22 where it was neutral. On 6 shifts between two forms of a guest, mostly in heavily doped or implanted samples, r²SCAN's mean miss was 2.55 eV (89%), with every sign right. Most of that miss is from two shifts in SiO₂ between forms of opposite charge, which it made about 2.5 times too large.", "known_error": "In our tests in r²SCAN, a cell about twice as large moved 35 shifts at 16 charged defects by a mean 0.02 eV (1.5% of their mean size) and at most 0.08, and 12 shifts at 6 neutral ones by a mean 0.04 eV (6%) and at most 0.15, at a deep defect in silicon. A cutoff of 600 eV with harder PAW files for the light elements moved 20 shifts by a mean 0.01 eV (0.7%). Like atoms' core levels in the perfect cells differ by up to 0.04 eV, and mostly by under 0.01, so a shift of under 0.1 eV means little. Searching 61 defects again, with three times the random moves, found a lower state at 7 of their 183 stable charges (4%).", "lines": [{"line": "Zr 3d", "atom": "Zr1", "which": "the defect's own Zr", "neighbours_in_r²SCAN": "7 O at 2.05 to 2.34 Å and 1 N at 2.22 Å", "Bader_charge_in_r²SCAN_e": 2.6, "against": "the line of Zr_Hf(0) in the same crystal", "shift_eV": {"r²SCAN": -0.57, "HSE06": -0.61, "PBEsol": -0.56}, "agreement_between_methods": "The three methods agree on the sign. They span 0.05 eV, or 9% of their mean size.", "parts_in_r²SCAN_eV": {"initial_state": -0.39, "screening": -0.18}, "alignment_and_images_included_in_r²SCAN_eV": -0.13, "reference_sites_in_r²SCAN": [{"neighbours": "7 O at 2.05 to 2.26 Å", "Bader_charge_e": 2.66}]}, {"line": "N 1s", "atom": "N2", "which": "the defect's own N", "neighbours_in_r²SCAN": "1 O at 1.51 Å, 2 Hf at 2.11 to 2.20 Å and 1 Zr at 2.22 Å", "Bader_charge_in_r²SCAN_e": -0.89, "against": "the line of N_O(-1) in the same crystal", "shift_eV": {"r²SCAN": 2.11, "HSE06": 2.12, "PBEsol": 2.04}, "agreement_between_methods": "The three methods agree on the sign. They span 0.08 eV, or 4% of their mean size.", "parts_in_r²SCAN_eV": {"initial_state": 1.89, "screening": 0.22}, "alignment_and_images_included_in_r²SCAN_eV": 0.06, "reference_sites_in_r²SCAN": [{"neighbours": "4 Hf at 2.10 to 2.17 Å and 4 O at 2.57 to 2.70 Å", "Bader_charge_e": -1.7}]}, {"line": "O 1s", "atom": "O3", "which": "the O whose bonds the defect changes most, or one of several such, which is on or near a site of its own, 1.5 Å from the nearest part of the defect", "neighbours_in_r²SCAN": "1 N at 1.51 Å, 2 Hf at 2.10 to 2.30 Å and 1 Zr at 2.19 Å", "Bader_charge_in_r²SCAN_e": -0.91, "against": "the line of O on the same kind of site in the perfect crystal", "shift_eV": {"r²SCAN": 1.34, "HSE06": 1.32, "PBEsol": 1.4}, "shift_from_the_mean_line_of_all_its_sites_eV": {"r²SCAN": 1.09, "HSE06": 1.06, "PBEsol": 1.16}, "agreement_between_methods": "The three methods agree on the sign. They span 0.08 eV, or 6% of their mean size.", "parts_in_r²SCAN_eV": {"initial_state": 1.52, "screening": -0.18}, "alignment_and_images_included_in_r²SCAN_eV": -0.11, "reference_sites_in_r²SCAN": [{"share": 0.5, "neighbours": "4 Hf at 2.14 to 2.25 Å", "Bader_charge_e": -1.35, "shift_from_the_mean_eV": 0.24}, {"is_this_atom's": true, "share": 0.5, "neighbours": "3 Hf at 2.04 to 2.14 Å", "Bader_charge_e": -1.29, "shift_from_the_mean_eV": -0.24}]}], "structure_in_r²SCAN": {"shape": "One Zr lies on a 7-fold site of Hf, with 7 O at 2.05 to 2.34 Å and 1 N at 2.22 Å. One N lies 0.67 Å from a 3-fold site of O, with 1 O at 1.51 Å, 2 Hf at 2.11 to 2.20 Å and 1 Zr at 2.22 Å. Those two atoms are 2.22 Å apart. The site of O that holds N and O is of kind 2 of 2, which has 3 Hf at 2.04 to 2.14 Å in the perfect crystal.", "largest_force_eV_per_Å": 0.02, "triplet_above_the_closed_shell_at_this_structure_and_k_point_eV": 3.9, "nearest_and_most_shifted_atoms": {"columns": "atom, x, y and z (Å from the defect's middle), Bader charge (e), and initial-state shift (eV; Hf 4f, N 1s, O 1s and Zr 3d) from its own site in the perfect crystal, or for one of the defect's own atoms from its reference", "rows": ["Zr1 -0.189 0.087 -1.091 +2.60 -0.39", "N2 0.190 -0.087 1.092 -0.89 +1.89", "O3 0.851 -1.208 0.331 -0.91 +1.52", "O4 1.541 1.160 -0.878 -1.29 -0.10", "Hf5 2.212 0.515 1.027 +2.60 -0.22", "O6 1.043 -1.314 -2.079 -1.28 -0.47", "O7 -1.843 -1.044 -0.188 -1.35 -0.28", "Hf8 -0.664 -2.079 1.500 +2.61 -0.30", "O9 -0.865 1.573 -2.588 -1.36 -0.27", "O10 -1.356 1.743 0.003 -1.34 -0.26", "O11 -1.374 -0.962 -2.815 -1.36 -0.29", "O12 1.174 2.209 1.673 -1.29 -0.33", "O13 0.055 -1.506 3.431 -1.29 -0.22", "O14 -2.263 -0.948 2.456 -1.35 -0.24", "O15 -1.705 1.575 2.627 -1.35 -0.16", "Hf16 -2.825 0.524 1.001 +2.65 -0.14", "O17 1.016 -3.275 1.839 -1.29 -0.30", "Hf18 0.218 -2.037 -3.810 +2.64 -0.30", "O19 3.837 1.669 0.018 -1.36 -0.30"]}, "references": {"N_O(-1)": "One N lies on a 4-fold site of O, with 4 Hf at 2.10 to 2.17 Å and 4 O at 2.57 to 2.70 Å. The site of O that holds N is of kind 1 of 2, which has 4 Hf at 2.14 to 2.25 Å in the perfect crystal.", "Zr_Hf(0)": "One Zr lies on a 7-fold site of Hf, with 7 O at 2.05 to 2.26 Å."}, "primitive_cell_Å": ["5.1136 0.0000 -0.0068", "0.0000 5.1816 0.0000", "-0.8647 0.0000 5.2237"], "supercell_matrix": [[-1, 2, -1], [1, 2, 1], [2, -1, -1]], "nearest_image_Å": 12.4}, "run_times": ["r²SCAN relaxation in VASP, with core levels and a triplet's single point, 3 runs (144 to 145 atoms): 472 to 911 s each on 16 vCPUs (AMD EPYC, Intel Xeon).", "r²SCAN relaxation of the perfect cell in VASP, with core levels and Bader charges (144 atoms): 341 s on 16 vCPUs (AMD EPYC).", "r²SCAN single point in VASP, and its Bader charges in critic2, 4 runs (144 to 145 atoms): 203 to 288 s each on 16 vCPUs (AMD EPYC, Intel Xeon).", "r²SCAN single points without a core hole and with each, in VASP, from a semilocal warm-up, 4 runs (144 to 145 atoms): 404 to 1,050 s each on 16 vCPUs (AMD EPYC, Intel Xeon).", "HSE06 single point without a core hole, in VASP, from a semilocal warm-up, 4 runs (144 to 145 atoms): 1,096 to 2,156 s each on 16 vCPUs (AMD EPYC, Intel Xeon).", "HSE06 single point with a core hole, in VASP, from a semilocal warm-up, 7 runs (144 to 145 atoms): 1,254 to 2,467 s each on 16 vCPUs (AMD EPYC, Intel Xeon).", "PBEsol single points without a core hole and with each, in VASP, from a semilocal warm-up, 4 runs (144 to 145 atoms): 373 to 943 s each on 16 vCPUs (AMD EPYC).", "PBEsol single point without a core hole, in VASP, from a semilocal warm-up (144 atoms): 222 s on 16 vCPUs (AMD EPYC)."]}